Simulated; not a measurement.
{"formula": "ThSe3", "space_group": "P2_1/m", "property": "relaxed structure and formation energy", "method": {"name": "r²SCAN+rVV10", "program": "our DFT code", "known_error": "On layered crystals in our tests, it missed measured formation enthalpies by 0.08 eV per atom and volumes by 1.9% on average. Its competing phases and elements may have used any of our builds. Put on one zero, their energies agreed within 0.13 meV per atom in nine of ten, but about one magnetic run in fifty ended in another state."}, "notes": ["A learned potential took the relaxation's first steps, and DFT finished it. No distortion of lower symmetry was looked for, except any that an order of spins or orbitals brings, so the crystal may be unstable against one.", "The values with spin–orbit coupling rest on a further run, with no atom moved. All the others leave it out. In our tests on ThN and ThTe, the coupling raised the formation energy by 0.01 eV per atom in our DFT code, but by 0.06 and 0.03 in VASP.", "The hull is built from a list of measured and predicted phases of these elements, in the same method. Most of those were relaxed by a learned potential and then loosely by DFT, which in a few left the potential's cell as it was.", "In our tests the cohesive energies of Th to Cm missed by up to 1 eV per atom.", "A label such as Se1 counts that element's sites, in the structure's order.", "The formation energy is relative to fcc Th and trigonal Se.", "Our list of phases has no other structure of this formula, so none was compared.", "Thorium has no stable isotope, so this crystal is radioactive.", "The gap in r²SCAN+rVV10 is typically 20 to 30% too narrow, by our tests."], "structure": {"cell": {"a": 5.746, "b": 4.239, "c": 9.624, "beta": 97.33}, "sites": [["Th", "2e", 0.2161, 0.25, 0.3412], ["Se", "2e", 0.0355, 0.25, 0.8334], ["Se", "2e", 0.6255, 0.25, 0.8437], ["Se", "2e", 0.736, 0.25, 0.4388]], "relaxed_in": "r²SCAN+rVV10", "before_relaxation": {"source": "a calculated one from the Materials Project", "space_group": "P2_1/m", "cell": {"a": 5.801, "b": 4.252, "c": 9.855, "beta": 96.94}, "sites": [["Th", "2e", 0.219, 0.25, 0.3448], ["Se", "2e", 0.0234, 0.25, 0.8293], ["Se", "2e", 0.616, 0.25, 0.8329], ["Se", "2e", 0.738, 0.25, 0.4403]]}}, "values": {"formation_energy_eV_per_atom": -1.569, "energy_above_hull_meV_per_atom": 6, "cohesive_energy_eV_per_atom": 5.18, "band_gap_eV": 1.48, "gap_is_direct": false, "least_direct_gap_eV": 1.5, "density_g_per_cm3": 6.7, "volume_Å3_per_atom": 29.06, "magnetic_order": "none", "formation_energy_with_spin_orbit_eV_per_atom": -1.567, "band_gap_with_spin_orbit_eV": 1.42, "least_direct_gap_with_spin_orbit_eV": 1.46, "dimensions_of_bonding": 2, "is_polar": false, "nearest_neighbours_Å": {"Se–Se": 2.37, "Th–Se": 2.96}, "neighbours": {"Th": "8 Se at 2.96 to 3.03 Å", "Se1": "1 Se at 2.37 Å and 2 Th at 2.96 Å", "Se2": "1 Se at 2.37 Å and 2 Th at 2.98 Å", "Se3": "4 Th (2 at 2.98, 1 at 3.02 and 1 at 3.03 Å)"}, "lowest_mixture_of_other_formulas": [{"formula": "Th2Se5", "space_group": "Pbcn", "share_of_atoms": 0.875, "formation_energy_eV_per_atom": -1.8, "structure_is_from": "the Materials Project"}, {"formula": "Se", "share_of_atoms": 0.125}], "energy_above_that_mixture_meV_per_atom": 6}, "measured": ["Measured: density 6.69 g/cm³ (ZrSe3 type, directly measured, not X-ray)."], "notes_on_the_results": {"notes": ["Through its 8 Se, Th shares faces with 2 Th, edges with 4 Th, and corners with 2 Th.", "The strongest bonds, judged by their lengths, form layers, and the shortest contact between those is Se–Se at 3.91 Å.", "No moments survive from a start with parallel spins.", "The band gap is indirect, from a point near k = (0, 0.14, 0) to the zone-boundary point k = (0.5, 0, 0). The least direct gap lies at the zone-boundary point k = (0.5, 0, 0). Here k is in the reciprocal axes of the conventional cell."]}, "run_times": {"relaxation_and_ground_state": ["Our DFT code, r²SCAN+rVV10 single point, 2 runs (8 atoms): 8 s (32 k-points) and 20 s (40 k-points, spin-polarised) on 4 vCPUs (AMD EPYC).", "Our DFT code, r²SCAN+rVV10 relaxation (8 atoms, 40 k-points, 8 steps): 29 s on 4 vCPUs (AMD EPYC).", "Our DFT code, r²SCAN+rVV10 relaxation (8 atoms, 180 k-points, 5 steps): 16 s on 16 vCPUs (AMD EPYC).", "Our DFT code, r²SCAN+rVV10 single point with band energies (8 atoms, 48 k-points, bands at 104 k-points): 12 s on 16 vCPUs (AMD EPYC).", "Our DFT code, r²SCAN+rVV10 single point with band energies, 2 runs (8 atoms, 48 k-points): 13 s (bands at 15 k-points) and 17 s (bands at 44 k-points) on 4 vCPUs (AMD EPYC).", "Our DFT code, r²SCAN+rVV10+SOC single point with band energies (8 atoms, 32 k-points, bands at 15 k-points): 12 s on 16 vCPUs (AMD EPYC).", "Together these used 16 vCPU-minutes."]}}